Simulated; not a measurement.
{"formula": "Mn2RhPt", "space_group": "P4/mmm", "property": "orbital make-up of the electronic states", "method": {"name": "r²SCAN, with Löwdin's projections of the states", "program": "our DFT code", "known_error": "In our tests on 61 crystals, our DFT code and VASP agreed within 0.05 eV on a centre and 1 point on a share nine times in ten, but another choice of orbitals often changes a share by 10 to 60% of itself, and typically moves a centre by 0.1 eV, or by 0.3 for an early metal's d and 0.7 for a metal's p."}, "notes": ["Our DFT code projects the states on free atoms' orbitals, made orthogonal by Löwdin's method, and our own script averages over energy, so counts and shares are approximate.", "A shell's centre is the mean energy of the middle 80% of its filled states, over all its element's atoms, and its marks are the means around their 10% and 90% points. Its count includes its share of the bonds, so a formally empty shell has one too.", "Energies are from the Fermi level, and states are counted down to −12 eV. A shell may have gaps between its marks, so its centre is a mean and needn't be a level. Weight in a distant band can pull a mark far out, and the centre too.", "Densities of states are of both spins, and are converged to about 5%, except beside narrow peaks and in dips. Those at the Fermi level are averaged over about 0.1 eV, so beside a steep edge they take in its tail.", "The rest of the states lies in shells that aren't named, such as most elements' outer s, or in no orbital, as between the atoms. Most metals' empty p shells aren't projected on, so their neighbours' counts and shares take in part of that weight.", "These states are calculated without spin–orbit coupling, which would split Pt 5d.", "The remaining notes are on the crystal's structure and ground state.", "r²SCAN can give a metal moments that are too large, or that the real one lacks, and can choose the wrong order.", "r²SCAN's large moments on Mn made several metals' volumes over 5% too large in our tests."], "caution": "The crystal's structure or ground state is in some doubt; see the notes after the results.", "values": {"filled_shells": {"Mn 3d": {"electrons_per_atom": 5.5, "centre_eV": -3.04, "lower_mark_eV": -4.9, "upper_mark_eV": -1.1}, "Rh 4d": {"electrons_per_atom": 8.5, "centre_eV": -2.35, "lower_mark_eV": -4.9, "upper_mark_eV": -0.6}, "Pt 5d": {"electrons_per_atom": 9.1, "centre_eV": -3.55, "lower_mark_eV": -5.2, "upper_mark_eV": -1.2}}, "states_at_the_fermi_level_per_eV_per_atom": 0.89, "mean_states_per_eV_per_atom_in_ranges_from_the_fermi_level": {"−1.5 to 0 eV": 1.05, "−0.3 to 0 eV": 1.0, "0 to 0.3 eV": 0.52, "0 to 1.5 eV": 0.27}, "shares_at_the_fermi_level_percent": {"Rh 4d": 41, "Mn 3d": 28, "Pt 5d": 19, "the rest": 13}, "states_at_the_fermi_level_per_eV_per_atom_of_its_element": {"Mn 3d": 0.49, "Rh 4d": 1.45, "Pt 5d": 0.66}}, "structure": {"cell": {"a": 3.955, "c": 3.633}, "sites": [["Mn", "2e", 0, 0.5, 0.5], ["Rh", "1a", 0, 0, 0], ["Pt", "1c", 0.5, 0.5, 0]], "relaxed_in": "r²SCAN", "starting_structure": "a calculated one from the Open Quantum Materials Database"}, "ground_state": {"method": "r²SCAN", "program": "our DFT code", "energy_above_hull_meV_per_atom": 1, "magnetic_order": "antiferromagnetic"}, "notes_on_the_results": {"notes": ["Within 1.5 eV of the Fermi level the density of states, per eV and atom and averaged over about 0.1 eV, is highest (1.44) at the lower end of that range. Within 1.5 eV of the Fermi level it is lowest (0.092) at +0.90 eV.", "The remaining notes are on the crystal's structure and ground state.", "The crystal's relaxation moved far from the starting structure."]}, "run_times": {"this_property": ["Our DFT code, r²SCAN single point with density of states (4 atoms, 810 k-points, 5,202-point k-mesh for the density of states, spin-polarised): 41 s on 16 vCPUs (Intel Xeon)."]}}